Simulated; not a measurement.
{"formula": "C9H4Cl6O4", "space_group": "P2_1", "property": "Bader charges", "method": {"name": "r²SCAN+rVV10, with Bader's analysis of the density", "program": "our DFT code", "known_error": "In our tests on over 100 crystals, our DFT code's and VASP's mean charges of an element differed by 0.01 e in the median, and by about 0.3 e at most, in perchlorates, where our DFT code's match a calculation with all the electrons."}, "notes": ["Sites are numbered by element in the order of the structure's list, and are given only where an element's atoms differ by 0.05 e or more.", "A Bader charge is not an oxidation state: in a salt it's usually smaller, and in an alloy it also counts how the atoms share the space.", "Our own script averages the atoms' charges, and gives any maximum of the density on a bond between two like atoms of a non-metal or metalloid to those atoms.", "The remaining notes are on the crystal's structure and ground state.", "In a crystal of molecules, the gap in r²SCAN+rVV10 was typically 35 to 45% narrower than by G₀W₀ in our tests."], "structure": {"cell": {"a": 7.356, "b": 7.81, "c": 11.836, "beta": 101.8}, "sites": [["C", "2a", 0.0825, 0, 0.287], ["C", "2a", 0.1672, 0.978, 0.1015], ["C", "2a", 0.1854, 0.1045, 0.2064], ["C", "2a", 0.1943, 0.8004, 0.1648], ["C", "2a", 0.2224, 0.8478, 0.2943], ["C", "2a", 0.3057, 0.0168, 0.0273], ["C", "2a", 0.341, 0.6901, 0.1289], ["C", "2a", 0.382, 0.0981, 0.2785], ["C", "2a", 0.4035, 0.9457, 0.3321], ["H", "2a", 0.0271, 0.9894, 0.05], ["H", "2a", 0.0636, 0.7307, 0.1403], ["H", "2a", 0.3351, 0.1136, 0.8839], ["H", "2a", 0.3759, 0.5664, -0.0049], ["O", "2a", 0.2351, 0.093, 0.9294], ["O", "2a", 0.2768, 0.6329, 0.0237], ["O", "2a", 0.4702, 0.9797, 0.0583], ["O", "2a", 0.4951, 0.659, 0.1862], ["Cl", "2a", 0.0825, 0.1002, 0.4206], ["Cl", "2a", 0.0963, 0.3091, 0.1679], ["Cl", "2a", 0.1488, 0.4454, 0.7765], ["Cl", "2a", 0.1861, 0.6767, 0.3819], ["Cl", "2a", 0.4138, 0.3693, 0.572], ["Cl", "2a", 0.4649, 0.7604, 0.715]], "relaxed_in": "r²SCAN+rVV10", "starting_structure": "a measured one from the Crystallography Open Database"}, "values": {"mean_charges_e": {"C": 0.49, "H": 0.39, "O": -1.23, "Cl": -0.17}, "charges_of_unlike_sites_e": {"C1": 0.28, "C2": 0.02, "C3": 0.19, "C4": 0.01, "C5": 0.2, "C6": 1.69, "C7": 1.71, "C8": 0.15, "C9": 0.16, "H1": 0.11, "H2": 0.11, "H3": 0.66, "H4": 0.66, "Cl1": -0.18, "Cl2": -0.21, "Cl3": -0.17, "Cl4": -0.2, "Cl5": -0.13, "Cl6": -0.14}, "mean_basin_volumes_Å3": {"C": 6.4, "H": 3.3, "O": 16.6, "Cl": 29.4}}, "ground_state": {"method": "r²SCAN+rVV10", "program": "our DFT code", "energy_above_hull_meV_per_atom": 182, "magnetic_order": "none"}, "notes_on_the_results": {"notes": ["The basins leave out 6% of the cell, where the density is under 0.001 electrons per bohr³."]}, "run_times": {"this_property": ["Our DFT code, r²SCAN+rVV10 single point with Bader charges (46 atoms, 60 k-points): 43 s on 16 vCPUs (AMD EPYC)."]}}